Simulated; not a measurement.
{"fragment": "Mo(C6H6)(NH3)", "formula": "MoC6H9N", "abbreviations": {"C6H6": "benzene, C6H6"}, "face": "β-Mo₂N(001)", "about": "Part of a network of reactions for the thermal atomic layer deposition of Mo2N on itself. The slab was cut from the crystal at rev-vdW-DF2's lattice (a = 4.244, c = 7.987 Å), and is 10.3 Å thick, with its lowest 67% of atoms held and Mo and N outermost. In rev-vdW-DF2 it had the lowest surface energy of 12 endings with the film's own formula, of 8 low-index faces that aren't polar, each in its smallest cell. In rev-vdW-DF2's tests of this slab with Cl, CO and an adatom, a finer k-mesh than the energies' moved an energy of adsorption by up to 0.03 eV (1.3%), a wider cell (where the site was the same) by 0.01 eV (0.4%), and more held layers by 0.01 eV (0.6%), where the percentages are of those energies' mean size. In rev-vdW-DF2 3.5% of the bulk crystal's phonon modes are imaginary, down to 125i cm⁻¹, so it may distort, though this slab didn't. By that functional's static energies this ending would take up more N wherever the film is stable, so a lone fragment here binds to a face that would probably be partly covered. Vibrations are taken on a rigid slab, so by the reduced mass the stretch of a bond to one of its N, other than H's, can be a quarter or more too low. The film is taken to be this form of the crystal, though it may grow in another, or be amorphous.", "method": "Plane-wave PAW DFT. rev-vdW-DF2 made the structures and vibrations, from starts that learned potentials proposed, and r²SCAN+rVV10, optB88-vdW and RPBE are single points on those structures. optB88-vdW is close kin to rev-vdW-DF2, so their agreement shows little, and RPBE has no dispersion, so it binds large fragments too weakly. A star marks what is adsorbed. Each fragment is alone in its cell on a clean face, where a film that grows is crowded and rough. Energies are electronic, with no zero-point energy unless they say so. The slab is Mo72N36, with its lowest 72 atoms held, in a cell of 1.08 nm² by 27.5 Å, with a dipole correction. Its k-mesh is 2×2 shifted for structures and 3×3 shifted for energies, which are extrapolated from a Gaussian smearing of 0.2 eV. Each energy had a search for lower electronic states. rev-vdW-DF2's also tested for a magnet, and the other methods have spin only where it found one. Free molecules and solids were relaxed in rev-vdW-DF2 too, in cells and meshes of their own, and each method has one cutoff for them and the slab. Atoms count as bonded within 1.22 times the sum of their covalent radii plus 0.1 Å, and hollows of different stacking aren't told apart. Wavenumbers are with the slab held still, so by the reduced mass the stretch of a bond to one of its atoms is too low, by up to about half where that atom is much the lighter.", "search": "The learned potential PET-MAD relaxed 112 starts, which were made by docking it at random sites. It then tried 96 changes to the lowest. Another learned potential relaxed 144 more starts. DFT relaxed 6 of the proposed structures.", "known_errors": ["Against 9 binding energies of H, O and small molecules on Ru, Rh and Ir, derived from measurements, the mean absolute error was 0.33 eV (29% of the mean size) in rev-vdW-DF2, 0.49 (43%) in r²SCAN+rVV10, 0.33 (29%) in optB88-vdW and 0.29 (25%) in RPBE. In rev-vdW-DF2, all of them were too strong. RPBE's error is mostly that of NH₃ and two alkanes, which it binds too weakly or not at all. In rev-vdW-DF2, 7 differences between them of over 0.2 eV (0.61 on average) were 25% off, and 100% had the right sign. So rev-vdW-DF2 missed our pass mark (0.2 eV and 25%, with differences under 50% off and 85% right in sign). Trends between faces are barely tested. No measured case had a halogen, a precursor or a large ligand, or was on Mo or a compound.", "In all 26 whole reactions that were checked against tabulated enthalpies (of metal halides, carbonyls and RuO₄), all four methods put the way from the gaseous precursor to the film too far uphill, by a mean 1.6 to 1.9 eV a molecule (47% to 57% of the mean size). Their spread doesn't show this error, and how it's shared among the steps is unknown.", "A random 75 early fragments were searched again, about three times as hard and from another seed. In rev-vdW-DF2 that found a state over 0.1 eV lower (3% of a mean formation energy) in 6 of them, by at most 0.8 eV. The larger ones among them had had about 50 to 65 starts on PET-MAD, where later ones have 112."], "first_starts_that_became_something_else_on_PET-MAD": {"Mo(cyclo[CCHCHCHCHCH])(NH3)* + H*": 6, "MoH(cyclo[CCHCHCHCHCH])(NH3)*": 1}, "formation_energy_eV": {"reaction": "Mo(solid) + 6 CH4(g) + NH3(g) → Mo(C6H6)(NH3)* + 9 H2(g)", "rev-vdW-DF2": 4.81, "r²SCAN+rVV10": 5.44, "optB88-vdW": 4.77, "RPBE": 7.8, "range": "3.03 eV, 53% of their mean size (0.67 eV without RPBE)", "signs": "agree"}, "in_rev-vdW-DF2": {"bonded": "Mo to 4 Mo; C to 1 Mo (×6)", "bonds_to_the_slab_Å": {"Mo1–Mo(s)": [2.33, 2.5, 2.85, 3.14], "C2–Mo(s)": [2.23], "C4–Mo(s)": [2.47], "C6–Mo(s)": [2.46], "C8–Mo(s)": [2.26], "C10–Mo(s)": [2.45], "C12–Mo(s)": [2.4]}, "own_bonds_Å": {"C2–C4": 1.47, "C4–C6": 1.41, "C6–C8": 1.48, "Mo1–C10": 2.27, "C8–C10": 1.5, "Mo1–H11": 2.12, "C2–C12": 1.47, "C10–C12": 1.46, "Mo1–N14": 2.24}, "bader_charge_e": -0.64, "bader_charges_e": {"Mo1": 0.49, "C2": -0.18, "C4": -0.16, "C6": -0.16, "C8": -0.2, "C10": -0.31, "C12": -0.17, "N14": -1.08}, "work_function_eV": {"clean": 4.15, "with_it": 3.01}, "d_band_centre_of_the_bonded_atoms_when_clean_eV": -0.3, "largest_move_of_a_slab_atom_Å": 0.4, "wavenumbers_cm-1": "76 80 109 127 140 151 174 198 216 269 282 352 376 449 497 544 554 565 570 590 685 693 737 787 813 824 868 881 928 983 1042 1092 1113 1154 1223 1263 1289 1333 1342 1420 1564 1578 2550 2963 3006 3039 3047 3066 3278 3382 3426", "poses_and_their_eV_above_it_on_the_structures_mesh": [["Mo to 4 Mo; C to 1 Mo (×6)", 0.0], ["Mo to 5 Mo; C to 1 Mo (×2); C to 2 Mo (×2); H to 1 Mo (×2)", 0.29], ["Mo to 4 Mo and 1 N; C to 1 Mo (×2); C to 2 Mo (×2); H to 1 Mo (×2)", 0.35], ["Mo to 5 Mo; C to 1 Mo (×2); C to 2 Mo (×2); H to 1 Mo (×2)", 0.38]], "structure_Å": "Mo1 0.00 0.00 1.41; C2 -0.87 4.63 1.82; H3 -1.55 5.30 2.35; C4 0.55 4.97 1.95; H5 0.79 5.98 2.30; C6 1.56 3.99 1.97; H7 2.55 4.26 2.35; C8 1.24 2.55 1.88; H9 1.91 1.92 2.49; C10 -0.21 2.18 2.00; H11 -0.48 1.48 2.86; C12 -1.24 3.20 1.89; H13 -2.22 2.98 2.33; N14 -0.21 -1.55 3.02; H15 -0.19 -2.43 2.49; H16 -1.12 -1.51 3.49; H17 0.52 -1.58 3.73; Mo(s) 1.66 2.05 -0.28; Mo(s) -1.31 -0.96 -0.26; Mo(s) 1.68 -0.88 -0.22; Mo(s) -1.35 1.95 -0.16; Mo(s) -1.29 4.98 -0.34; Mo(s) 1.69 5.06 -0.24"}, "doubts": ["Some of these results are doubtful; see the notes after them."], "notes_on_the_results": {"doubts": ["It has a ring that lies on the slab, and holds its Mo by only one carbon, so it's well on the way to splitting.", "In DFT 1 of its 6 starts didn't stay whole, and the lowest of those became Mo(NH3)* + C6H6*, so this minimum may be a high and short-lived one, whose energy is no guide to how strongly the face binds it."]}, "run_times": ["a search for a fragment's poses with the learned potential PET-MAD (125 atoms): 1,152 s on 16 vCPUs (Intel Xeon).", "relaxations with a learned potential, and not DFT (125 atoms): 39 s on one shared H100.", "rev-vdW-DF2 relaxation of a slab, 7 runs (108 to 125 atoms): 56 to 1,713 s each on 16 vCPUs (AMD EPYC, Intel Xeon).", "rev-vdW-DF2 single point on a slab, with a search for lower electronic states, 3 runs (108 to 125 atoms): 31 to 1,487 s each on 16 vCPUs (AMD EPYC, Intel Xeon).", "r²SCAN+rVV10 single point on a slab, with a search for lower electronic states, 2 runs (108 to 125 atoms): 227 to 380 s each on 16 vCPUs (AMD EPYC, Intel Xeon).", "optB88-vdW single point on a slab, with a search for lower electronic states, 2 runs (108 to 125 atoms): 95 to 150 s each on 16 vCPUs (Intel Xeon).", "RPBE single point on a slab, with a search for lower electronic states, 2 runs (108 to 125 atoms): 66 to 122 s each on 16 vCPUs (AMD EPYC, Intel Xeon).", "rev-vdW-DF2 force constants of an adsorbate by finite differences in the DFT code, 3 runs (125 atoms): 938 to 2,565 s each on 16 vCPUs (Intel Xeon)."]}